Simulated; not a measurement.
{"formula": "Y4Ir2Ag", "space_group": "R-3m", "property": "Mössbauer parameters", "of": {"nucleus": "193Ir"}, "method": {"name": "r²SCAN", "program": "dft", "known_error": "These runs use's own PAW data, which differ from the ground state's."}, "notes": ["Spin–orbit coupling is left out, which can move the gradients at and beside Ir. In our tests it moved some heavy elements' by next to nothing, and Bi's in Bi₂Se₃ by over half."], "values": {"sites": {"Ir": {"isomer_shift_mm_per_s": 2.21, "quadrupole_splitting_mm_per_s": 0.35, "Vzz_1e21_V_per_m2": 2.24, "asymmetry": 0, "Vzz_axis": "along c (towards a neighbouring Y)"}}}, "structure": {"cell": {"a": 4.894, "c": 23.662}, "sites": [["Y", "6c", 0, 0, 0.1286], ["Y", "6c", 0, 0, 0.3793], ["Ir", "6c", 0, 0, 0.2508], ["Ag", "3a", 0, 0, 0]], "relaxed_in": "r²SCAN", "starting_structure": "a calculated one from the Alexandria database"}, "ground_state": {"method": "r²SCAN", "program": "dft", "energy_above_hull_meV_per_atom": 18, "magnetic_order": "none"}, "notes_on_the_results": {"notes": ["The parameters are for atoms at rest. Velocities are for the γ ray of 73 keV. The splitting has the sign of eQVzz, for the ground level's tabulated quadrupole moment Q of +751 mb (Stone, IAEA, INDC(NDS)-0833, 2021).", "At Ir, a coarser mesh of k-points changes the quadrupole splitting by 0.02 mm/s.", "By Löwdin's projections in the DFT code, Ir's d orbitals hold 8.17 electrons, and dxy + dx²−y² − (dxz + dyz)/2 − dz² is +0.01, with z along the axis of Vzz. These counts move charge from anions to cations, so they compare only between sites with like neighbours, and to about 0.03 electron. A positive imbalance makes Vzz more positive, but uneven p orbitals, which aren't counted, often outweigh it.", "The isomer shift is against Ir metal, from the density at the nucleus by a straight line that is fitted to the measured shifts of 7 sites. So few sites make the known error itself unsure, and five of them are complex ions, which we calculated in salts of our own choice."]}, "run_times": {"this_property": ["r²SCAN single point with electric field gradients (7 atoms, 2,916 k-points): 88 s on 4 vCPUs (Intel Xeon).", "r²SCAN single point with electric field gradients on a coarser k-mesh as a check (7 atoms, 1,323 k-points): 29 s on 4 vCPUs (Intel Xeon).", "r²SCAN single point (7 atoms, 500 k-points): 16 s on 4 vCPUs (AMD EPYC).", "Together these used 8.9 vCPU-minutes."]}}